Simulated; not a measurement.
{"formula": "Sc4Se5S", "space_group": "C2/m", "property": "lattice thermal conductivity", "of": {"temperature_K": 600}, "method": {"name": "the phonons' Boltzmann equation with three-phonon, four-phonon and isotope scattering but none by electrons, and wave-like tunnelling between branches, on forces from r²SCAN", "program": "The DFT code, phono3py 4.13 and FourPhonon 1.3, with our own scripts for the force constants", "known_error": "In our test of r²SCAN near 300 K on 7 crystals with such strongly damped phonons, it was typically a factor of 1.4 from the measured value, and mostly too low. None of those was a metal or a magnet, or held hydrogen."}, "notes": ["The crystal is taken as perfectly ordered, and any mixing of its elements on one kind of site, as in a solid solution, would usually lower the conductivity, and greatly if their masses differ widely.", "The conductivity is a mean over directions, for the perfect lattice as it is at 0 K, whether or not that survives to this temperature.", "The force constants were fitted to the forces in 142 randomly displaced supercells, without the long-range forces of Born charges, which need a gap.", "In r²SCAN the crystal has no gap, or one of under 0.1 eV. Heat that electrons carry, which is most of a good metal's, is left out, and so is their scattering of phonons. In our test, InAs, InSb and black phosphorus, whose calculated gaps are under 0.1 eV, came within 13% of their measured conductivities. Cu, TiC and θ-TaN came within 15% of the lattice's part in published calculations that have that scattering, but W was 4 times as high. Al was about 2 to 3.5 times as high as published even without it. TiN, HfN, TaC and NbC, which were checked for their high values, were 4 to 9 times as high as published lattice parts.", "The strongest bonds set the cubic forces' share, which says little of a loosely held atom.", "The carriers' medians are weighted by the heat that each mode carries, and that of the free path needn't be the product of the other two. These medians follow whichever modes still carry the heat, so more scattering can raise them.", "The carriers' speed along a direction is only its part that way, and the figures that name no direction are of the mean.", "Branches are counted from the lowest at each wavevector.", "The phonons' mesh has 918 wavevectors, and a listed mode's share of the heat is that of all its equivalent wavevectors together. The modes nearest Γ also stand for the longer waves that the mesh misses, so their shares, and those of the lowest frequencies, depend on the mesh.", "Tunnelling between branches is in the conductivity, and is left out of the shares of the heat and of the medians.", "The grains' walls are taken to scatter every phonon. The values by axis within one grain have the bulk crystal's tunnelling.", "An element's sites are numbered in the order in which the structure lists them.", "The heat capacity and the diffusivity too are the vibrations' alone.", "The supercells' electrons are smeared by 0.2 eV, which weakens any anomaly that comes from the Fermi surface.", "Wavevectors q are in the reciprocal axes of the conventional cell."], "caution": "Some of these results are doubtful; see the notes after them.", "structure": {"cell": {"a": 16.613, "b": 3.817, "c": 7.738, "beta": 104.06}, "sites": [["Sc", "4i", 0.1722, 0, 0.601], ["Sc", "4i", 0.4968, 0, 0.2436], ["Se", "2a", 0, 0, 0], ["Se", "4i", 0.3368, 0, 0.6539], ["Se", "4i", 0.3376, 0, 0.171], ["S", "2c", 0, 0, 0.5]], "relaxed_in": "r²SCAN", "starting_structure": "a calculated one from the Alexandria database"}, "values": {"conductivity_W_per_m_K": 1.8, "conductivity_by_axis_W_per_m_K": {"a": 1.6, "b": 2.7, "c": 1.1}, "principal_conductivities_W_per_m_K": [1.0, 1.6, 2.7], "isotopically_pure_conductivity_W_per_m_K": 1.8, "conductivity_in_100_nm_grains_W_per_m_K": 1.4, "conductivity_by_axis_within_one_100_nm_grain_W_per_m_K": {"a": 1.2, "b": 2.3, "c": 0.82}, "frequency_below_which_heat_is_carried_in_100_nm_grains_cm-1": {"50%": 58, "90%": 155}, "percent_of_heat_by_the_lowest_three_branches_in_100_nm_grains": 64, "lattice_thermal_diffusivity_mm2_per_s": 1.0, "isochoric_heat_capacity_MJ_per_m3_K": 1.71, "heat_carriers": {"median_free_path_nm": 14, "median_speed_km_per_s": 2.2, "median_lifetime_ps": 6.1, "percent_of_heat_capacity_that_carries_half_the_heat": 1.2}, "heat_carriers_along_the_best_direction": {"median_speed_km_per_s": 1.7, "median_lifetime_ps": 4.9, "percent_of_heat_capacity_that_carries_half_the_heat": 1.8}, "heat_carriers_along_the_worst_direction": {"median_speed_km_per_s": 1.6, "median_lifetime_ps": 11, "percent_of_heat_capacity_that_carries_half_the_heat": 0.22}, "frequency_below_which_heat_is_carried_cm-1": {"50%": 48, "90%": 122}, "percent_of_heat_by_frequency_cm-1": {"0 to 25": 19, "25 to 50": 32, "50 to 75": 22, "75 to 100": 11, "100 to 125": 5, "125 to 150": 2, "150 to 175": 1, "175 to 200": 1, "200 to 225": 2, "over 225": 4}, "percent_of_heat_by_branch": {"1": 26, "2": 23, "3": 22, "4": 6, "5": 4, "6": 3, "7 to 30": 16}, "modes_that_carry_the_most_heat": [{"branch": 1, "at": "q = (0, 1/17, 1/9)", "equivalent_wavevectors": 4, "frequency_cm-1": 18, "speed_km_per_s": 2.5, "lifetime_ps": 70, "percent_of_heat": 3.2}, {"branch": 2, "at": "q = (1/3, 0, 0)", "equivalent_wavevectors": 2, "frequency_cm-1": 18, "speed_km_per_s": 2.6, "lifetime_ps": 80, "percent_of_heat": 3.1}, {"branch": 1, "at": "q = (1/3, 0, 0)", "equivalent_wavevectors": 2, "frequency_cm-1": 16, "speed_km_per_s": 2.3, "lifetime_ps": 96, "percent_of_heat": 2.8}, {"branch": 2, "at": "q = (0, 1/17, 1/9)", "equivalent_wavevectors": 4, "frequency_cm-1": 20, "speed_km_per_s": 2.7, "lifetime_ps": 43, "percent_of_heat": 2.2}, {"branch": 3, "at": "q = (0, 1/17, 0)", "equivalent_wavevectors": 2, "frequency_cm-1": 27, "speed_km_per_s": 5.1, "lifetime_ps": 21, "percent_of_heat": 2.2}, {"branch": 1, "at": "q = (0, 0, 1/9)", "equivalent_wavevectors": 2, "frequency_cm-1": 11, "speed_km_per_s": 2.3, "lifetime_ps": 110, "percent_of_heat": 2.1}, {"branch": 3, "at": "q = (1/3, 1/17, 0)", "equivalent_wavevectors": 4, "frequency_cm-1": 41, "speed_km_per_s": 4.5, "lifetime_ps": 11, "percent_of_heat": 1.9}, {"branch": 3, "at": "q = (0, 0, 1/9)", "equivalent_wavevectors": 2, "frequency_cm-1": 20, "speed_km_per_s": 3.9, "lifetime_ps": 23, "percent_of_heat": 1.3}], "heat_capacity_weighted_anharmonic_linewidth_percent_of_frequency": 4.6, "cubic_forces_at_classical_thermal_displacements_percent_of_harmonic": 28, "four_phonon_percent_of_heat_carrying_phonons_scattering": 13, "tunnelling_percent_of_conductivity": 14}, "ground_state": {"method": "r²SCAN", "program": "dft", "energy_above_hull_meV_per_atom": 91, "magnetic_order": "none"}, "notes_on_the_results": {"notes": ["The direction of the lowest principal value lies 1° from the normal to a and b.", "The conductivity would be 15% higher without four-phonon scattering, and 1% lower in the relaxation-time approximation.", "Our own correction for the longest sound waves, which phono3py's mesh samples poorly, gives 10% of the conductivity.", "Tunnelling isn't calculated again for the mean values without four-phonon scattering, with one isotope of each element and in grains, but is held at 0.25 W/(m K).", "By the fitted force constants, the lowest optical mode at Γ is 73 cm⁻¹, moving the atoms mostly along c, with 77% of its kinetic energy on Se (41% on Se2 and 36% on Se3) and 23% on Sc (22% on Sc1); and the lowest mode of the waves that double the cell, at q = (1, 0, 1/2), is 30 cm⁻¹, with 84% of its kinetic energy on Se (32% on Se1 and 28% on Se2) and 16% on Sc (13% on Sc1). Under 40 cm⁻¹ the fit can be off by tens of cm⁻¹, and can hide a weak instability.", "At 600 K its phonons are strongly damped. Heat then also shifts their frequencies, which is left out, and can change the value by a third or more.", "A separate calculation of its harmonic spectrum, by frozen waves, found no imaginary mode at its own wavevectors.", "The remaining notes are on the crystal's structure and ground state.", "The ground state's bands, in r²SCAN, touch or overlap only slightly, and that functional can close a real gap."]}, "run_times": {"this_property": ["Drawing of randomly displaced supercells: 2 s on 4 vCPUs (Intel Xeon).", "r²SCAN single point, 146 runs: from 17 s (30 atoms, 3×3×3 k-mesh) to 73 s (50 atoms, 40 k-points) on 16 vCPUs (AMD EPYC), summing to 86 min.", "phono3py and FourPhonon, phonon Boltzmann transport with three-phonon scattering and randomly sampled four-phonon processes, after a fit of force constants to given forces (10 atoms, 918 three-phonon q-points): 6.0 min on 16 vCPUs (AMD EPYC).", "Together these used 25 vCPU-hours."]}}